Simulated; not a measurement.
{"series": "Responses to fields and strains: AlN with 3 X on cation sites and 1 cation vacancy, in a cell of 48 formula units, as a film at +1% strain", "what_changes": "the element X", "about": "These values are gathered from the members' own records, and the series may have further members that aren't given here. A pair of members is compared in the methods that have both. The methods disagree on it if two put it in opposite orders, each by more than any stated margin, and it's otherwise too close to tell if one is within that margin. Signs are counted likewise. A percentage is null where the mean size is within the margin. Agreement between methods doesn't show that they're right.", "quantities": [{"quantity": "the wurtzite phase's static permittivity along c", "methods_and_checks": ["DFT, for one domain at 0 K, from structures that the learned potential PET-MAD proposed. Each functional has its own relaxations. Against measurements, the static permittivity of stress-free cells in r²SCAN+rVV10 had errors of −35 to +15% (9 values) in AlN and its alloys."], "members": [{"member": "Hf", "r²SCAN+rVV10": 10.29, "r²SCAN": 10.27, "PBEsol": 11.07, "LDA": 10.82}, {"member": "Zr", "r²SCAN+rVV10": 11.83, "r²SCAN": 11.85, "PBEsol": 12.78, "LDA": 12.48}, {"member": "Si", "r²SCAN+rVV10": 9.51, "r²SCAN": 9.52, "PBEsol": 10.23, "LDA": 9.98}], "agreement": {"margin": 0.05, "all methods": {"on_each_member's_sign": {"agree": 3, "disagree": 0}, "on_each_pair's_order": {"agree": 3, "disagree": 0}}, "r²SCAN against r²SCAN+rVV10": {"on_each_member's_sign": {"agree": 3, "disagree": 0}, "on_each_pair's_order": {"agree": 3, "disagree": 0}, "mean_difference": 0.00333, "mean_absolute_difference_as_percent_of_the_mean_size": 0.2, "mean_absolute_difference_in_changes_between_members_as_percent_of_their_mean_size": 1.7}, "PBEsol against r²SCAN+rVV10": {"on_each_member's_sign": {"agree": 3, "disagree": 0}, "on_each_pair's_order": {"agree": 3, "disagree": 0}, "mean_difference": 0.817, "mean_absolute_difference_as_percent_of_the_mean_size": 7.7, "mean_absolute_difference_in_changes_between_members_as_percent_of_their_mean_size": 9.9}, "LDA against r²SCAN+rVV10": {"on_each_member's_sign": {"agree": 3, "disagree": 0}, "on_each_pair's_order": {"agree": 3, "disagree": 0}, "mean_difference": 0.55, "mean_absolute_difference_as_percent_of_the_mean_size": 5.2, "mean_absolute_difference_in_changes_between_members_as_percent_of_their_mean_size": 7.8}}}, {"quantity": "the wurtzite phase's e33, in C/m²", "methods_and_checks": ["DFT, for one domain at 0 K, from structures that the learned potential PET-MAD proposed. Each functional has its own relaxations. Against measurements, the constants e of stress-free cells in r²SCAN+rVV10 had errors of −13 to +24% (14 values) in AlN and its alloys."], "members": [{"member": "Hf", "r²SCAN+rVV10": 1.95, "r²SCAN": 1.88, "PBEsol": 2.07, "LDA": 2.15}, {"member": "Zr", "r²SCAN+rVV10": 2.25, "r²SCAN": 2.21, "PBEsol": 2.38, "LDA": 2.44}, {"member": "Si", "r²SCAN+rVV10": 1.7, "r²SCAN": 1.65, "PBEsol": 1.8, "LDA": 1.86}], "agreement": {"margin": 0.015, "all methods": {"on_each_member's_sign": {"agree": 3, "disagree": 0}, "on_each_pair's_order": {"agree": 3, "disagree": 0}}, "r²SCAN against r²SCAN+rVV10": {"on_each_member's_sign": {"agree": 3, "disagree": 0}, "on_each_pair's_order": {"agree": 3, "disagree": 0}, "mean_difference": -0.0533, "mean_absolute_difference_as_percent_of_the_mean_size": 2.7, "mean_absolute_difference_in_changes_between_members_as_percent_of_their_mean_size": 5.5}, "PBEsol against r²SCAN+rVV10": {"on_each_member's_sign": {"agree": 3, "disagree": 0}, "on_each_pair's_order": {"agree": 3, "disagree": 0}, "mean_difference": 0.117, "mean_absolute_difference_as_percent_of_the_mean_size": 5.9, "mean_absolute_difference_in_changes_between_members_as_percent_of_their_mean_size": 5.5}, "LDA against r²SCAN+rVV10": {"on_each_member's_sign": {"agree": 3, "disagree": 0}, "on_each_pair's_order": {"agree": 3, "disagree": 0}, "mean_difference": 0.183, "mean_absolute_difference_as_percent_of_the_mean_size": 9.3, "mean_absolute_difference_in_changes_between_members_as_percent_of_their_mean_size": 7.3}}}, {"quantity": "the wurtzite phase's d33 with its plane clamped, in pm/V", "methods_and_checks": ["DFT, for one domain at 0 K, from structures that the learned potential PET-MAD proposed. Each functional has its own relaxations. Against measurements, the constants d of stress-free cells in r²SCAN+rVV10 had errors of −22 to +28% (9 values) in AlN and its alloys."], "members": [{"member": "Hf", "r²SCAN+rVV10": 6.57, "r²SCAN": 6.29, "PBEsol": 7.72, "LDA": 7.7}, {"member": "Zr", "r²SCAN+rVV10": 7.65, "r²SCAN": 7.5, "PBEsol": 8.97, "LDA": 8.82}, {"member": "Si", "r²SCAN+rVV10": 4.93, "r²SCAN": 4.77, "PBEsol": 5.71, "LDA": 5.67}], "agreement": {"margin": 0.05, "all methods": {"on_each_member's_sign": {"agree": 3, "disagree": 0}, "on_each_pair's_order": {"agree": 3, "disagree": 0}}, "r²SCAN against r²SCAN+rVV10": {"on_each_member's_sign": {"agree": 3, "disagree": 0}, "on_each_pair's_order": {"agree": 3, "disagree": 0}, "mean_difference": -0.197, "mean_absolute_difference_as_percent_of_the_mean_size": 3.1, "mean_absolute_difference_in_changes_between_members_as_percent_of_their_mean_size": 4.8}, "PBEsol against r²SCAN+rVV10": {"on_each_member's_sign": {"agree": 3, "disagree": 0}, "on_each_pair's_order": {"agree": 3, "disagree": 0}, "mean_difference": 1.08, "mean_absolute_difference_as_percent_of_the_mean_size": 17.0, "mean_absolute_difference_in_changes_between_members_as_percent_of_their_mean_size": 19.9}, "LDA against r²SCAN+rVV10": {"on_each_member's_sign": {"agree": 3, "disagree": 0}, "on_each_pair's_order": {"agree": 3, "disagree": 0}, "mean_difference": 1.01, "mean_absolute_difference_as_percent_of_the_mean_size": 15.9, "mean_absolute_difference_in_changes_between_members_as_percent_of_their_mean_size": 15.8}}}, {"quantity": "the wurtzite phase's thickness coupling kt², in %", "methods_and_checks": ["DFT, for one domain at 0 K, from structures that the learned potential PET-MAD proposed. Each functional has its own relaxations. Against measurements, the coupling of stress-free cells in r²SCAN+rVV10 had errors of −4 to +94% (7 values) in AlN and its alloys."], "members": [{"member": "Hf", "r²SCAN+rVV10": 12.4, "r²SCAN": 11.5, "PBEsol": 14.0, "LDA": 14.7}, {"member": "Zr", "r²SCAN+rVV10": 14.1, "r²SCAN": 13.6, "PBEsol": 15.9, "LDA": 16.3}, {"member": "Si", "r²SCAN+rVV10": 9.1, "r²SCAN": 8.5, "PBEsol": 10.2, "LDA": 10.7}], "agreement": {"margin": 0.15, "all methods": {"on_each_member's_sign": {"agree": 3, "disagree": 0}, "on_each_pair's_order": {"agree": 3, "disagree": 0}}, "r²SCAN against r²SCAN+rVV10": {"on_each_member's_sign": {"agree": 3, "disagree": 0}, "on_each_pair's_order": {"agree": 3, "disagree": 0}, "mean_difference": -0.667, "mean_absolute_difference_as_percent_of_the_mean_size": 5.6, "mean_absolute_difference_in_changes_between_members_as_percent_of_their_mean_size": 8.0}, "PBEsol against r²SCAN+rVV10": {"on_each_member's_sign": {"agree": 3, "disagree": 0}, "on_each_pair's_order": {"agree": 3, "disagree": 0}, "mean_difference": 1.5, "mean_absolute_difference_as_percent_of_the_mean_size": 12.6, "mean_absolute_difference_in_changes_between_members_as_percent_of_their_mean_size": 14.0}, "LDA against r²SCAN+rVV10": {"on_each_member's_sign": {"agree": 3, "disagree": 0}, "on_each_pair's_order": {"agree": 3, "disagree": 0}, "mean_difference": 2.03, "mean_absolute_difference_as_percent_of_the_mean_size": 17.1, "mean_absolute_difference_in_changes_between_members_as_percent_of_their_mean_size": 14.0}}}, {"quantity": "the wurtzite phase's C33, in GPa", "methods_and_checks": ["DFT, for one domain at 0 K, from structures that the learned potential PET-MAD proposed. Each functional has its own relaxations. Against measurements, the stiffness of stress-free cells in r²SCAN+rVV10 had errors of −16 to +14% (19 values) in AlN and its alloys."], "members": [{"member": "Hf", "r²SCAN+rVV10": 297.0, "r²SCAN": 299.0, "PBEsol": 268.0, "LDA": 279.0}, {"member": "Zr", "r²SCAN+rVV10": 294.0, "r²SCAN": 294.0, "PBEsol": 265.0, "LDA": 277.0}, {"member": "Si", "r²SCAN+rVV10": 345.0, "r²SCAN": 346.0, "PBEsol": 315.0, "LDA": 329.0}], "agreement": {"margin": 1.5, "all methods": {"on_each_member's_sign": {"agree": 3, "disagree": 0}, "on_each_pair's_order": {"agree": 3, "disagree": 0}}, "r²SCAN against r²SCAN+rVV10": {"on_each_member's_sign": {"agree": 3, "disagree": 0}, "on_each_pair's_order": {"agree": 3, "disagree": 0}, "mean_difference": 1.0, "mean_absolute_difference_as_percent_of_the_mean_size": 0.3, "mean_absolute_difference_in_changes_between_members_as_percent_of_their_mean_size": 3.9}, "PBEsol against r²SCAN+rVV10": {"on_each_member's_sign": {"agree": 3, "disagree": 0}, "on_each_pair's_order": {"agree": 3, "disagree": 0}, "mean_difference": -29.3, "mean_absolute_difference_as_percent_of_the_mean_size": 9.4, "mean_absolute_difference_in_changes_between_members_as_percent_of_their_mean_size": 2.0}, "LDA against r²SCAN+rVV10": {"on_each_member's_sign": {"agree": 3, "disagree": 0}, "on_each_pair's_order": {"agree": 3, "disagree": 0}, "mean_difference": -17.0, "mean_absolute_difference_as_percent_of_the_mean_size": 5.4, "mean_absolute_difference_in_changes_between_members_as_percent_of_their_mean_size": 3.9}}}]}